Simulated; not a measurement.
{"series": "Ions by the loss of X from BaX, in the gas", "what_changes": "the ligand X", "about": "These values are gathered from the members' own records, and the series may have further members that aren't given here. A pair of members is compared in the methods that have both. The methods disagree on it if two put it in opposite orders, each by more than any stated margin, and it's otherwise too close to tell if one is within that margin. Signs are counted likewise. A percentage is null where the mean size is within the margin. Agreement between methods doesn't show that they're right.", "quantities": [{"quantity": "the threshold at 0 K of dissociative attachment, with the electron on what is lost, in eV"}, {"quantity": "the threshold at 0 K of dissociative ionisation, in eV", "methods_and_checks": ["A threshold is the least energy that an electron has to bring for the parts at rest, with no barrier or resonance calculated, and a negative one means that the step gives out energy. Single points in PySCF, in a triple-zeta basis with diffuse functions (quadruple zeta for CCSD(T)), on ωB97X-D3(BJ) structures, with a shared spin–orbit shift and, unless the value is vertical, zero-point energy. A member may never have been made. Each ion has the lowest form that any start reached. Other isomers weren't searched for, and may lie lower. The check that follows covers only the members that are marked as within it. On 16 measured thresholds of dissociative ionisation (of halomethanes, three hydrides and three carbonyls), ωB97M-V is off by a mean of 0.25 eV (2.1%), which passes the limit of 3% that was set beforehand, as do its trends."], "members": [{"member": "e⁻ + BaH → Ba⁺ + H + 2 e⁻ (X = H)", "ωB97M-V": 7.24, "PBE0-D3(BJ)": 7.26, "r²SCAN-D4": 7.34, "B2GP-PLYP-D3(BJ)": 7.04, "CCSD(T)": 7.15}, {"member": "e⁻ + BaMe → Ba⁺ + CH3 + 2 e⁻ (X = Me)", "ωB97M-V": 6.96, "PBE0-D3(BJ)": 7.05, "r²SCAN-D4": 6.96, "B2GP-PLYP-D3(BJ)": 6.87, "CCSD(T)": 6.88}, {"member": "e⁻ + BaF → Ba⁺ + F + 2 e⁻ (X = F)", "ωB97M-V": 11.11, "PBE0-D3(BJ)": 11.13, "r²SCAN-D4": 11.28, "B2GP-PLYP-D3(BJ)": 11.03, "CCSD(T)": 11.07}, {"member": "e⁻ + BaCl → Ba⁺ + Cl + 2 e⁻ (X = Cl)", "ωB97M-V": 9.8, "PBE0-D3(BJ)": 9.89, "r²SCAN-D4": 9.96, "B2GP-PLYP-D3(BJ)": 9.81, "CCSD(T)": 9.72}, {"member": "e⁻ + BaBr → Ba⁺ + Br + 2 e⁻ (X = Br)", "ωB97M-V": 9.11, "PBE0-D3(BJ)": 9.31, "r²SCAN-D4": 9.38, "B2GP-PLYP-D3(BJ)": 9.3, "CCSD(T)": 9.11}, {"member": "e⁻ + BaI → Ba⁺ + I + 2 e⁻ (X = I)", "ωB97M-V": 8.31, "PBE0-D3(BJ)": 8.53, "r²SCAN-D4": 8.55, "B2GP-PLYP-D3(BJ)": 8.63, "CCSD(T)": 8.28}, {"member": "e⁻ + Ba(OH) → Ba⁺ + OH + 2 e⁻ (X = OH, hydroxo)", "ωB97M-V": 9.64, "PBE0-D3(BJ)": 9.66, "r²SCAN-D4": 9.72, "B2GP-PLYP-D3(BJ)": 9.6, "CCSD(T)": 9.63}], "agreement": {"margin": 0.05, "all methods": {"on_each_member's_sign": {"agree": 7, "disagree": 0}, "on_each_pair's_order": {"agree": 21, "disagree": 0}}, "PBE0-D3(BJ) against ωB97M-V": {"on_each_member's_sign": {"agree": 7, "disagree": 0}, "on_each_pair's_order": {"agree": 21, "disagree": 0}, "mean_difference": 0.0943, "mean_absolute_difference_as_percent_of_the_mean_size": 1.1, "mean_absolute_difference_in_changes_between_members_as_percent_of_their_mean_size": 5.4}, "r²SCAN-D4 against ωB97M-V": {"on_each_member's_sign": {"agree": 7, "disagree": 0}, "on_each_pair's_order": {"agree": 21, "disagree": 0}, "mean_difference": 0.146, "mean_absolute_difference_as_percent_of_the_mean_size": 1.6, "mean_absolute_difference_in_changes_between_members_as_percent_of_their_mean_size": 6.3}, "B2GP-PLYP-D3(BJ) against ωB97M-V": {"on_each_member's_sign": {"agree": 7, "disagree": 0}, "on_each_pair's_order": {"agree": 21, "disagree": 0}, "mean_difference": 0.0157, "mean_absolute_difference_as_percent_of_the_mean_size": 1.5, "mean_absolute_difference_in_changes_between_members_as_percent_of_their_mean_size": 11.7}, "CCSD(T) against ωB97M-V": {"on_each_member's_sign": {"agree": 7, "disagree": 0}, "on_each_pair's_order": {"agree": 21, "disagree": 0}, "mean_difference": -0.0471, "mean_absolute_difference_as_percent_of_the_mean_size": 0.5, "mean_absolute_difference_in_changes_between_members_as_percent_of_their_mean_size": 2.4}}}]}